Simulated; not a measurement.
{"formula": "CuInO2", "space_group": "R-3m", "property": "Seebeck coefficient against doping and temperature", "of": {"carriers": "electrons"}, "method": {"name": "Boltzmann equation at a constant relaxation time, on HSE06's bands with spin–orbit coupling, as our own script fitted them to its levels and r²SCAN's", "program": "The DFT code and BoltzTraP2 26.3.1", "known_error": "In our tests on 16 doped crystals with gaps under 1 eV in r²SCAN, it missed 66 measured coefficients by 20 μV/K in the median, and nine in ten by under 70."}, "notes": ["BoltzTraP2 interpolated the bands from 370 k-points that symmetry leaves distinct, and misses further points near the edges by about 1 meV.", "Each mass is that of one parabolic band with as many electrons and the same conductivity or Seebeck coefficient.", "The values without an axis are for grains of all orientations side by side.", "While one sign of carrier conducts, the coefficient depends on how the relaxation time changes with energy, and not on its length. The second set of values has scattering in proportion to the density of states, which in doped crystals missed measurements by more, nearly always falling short, and sometimes had the wrong sign.", "The highest power factor is sought among the dopings of 10¹⁷ to 10²¹ per cm³ that give the coefficient the carriers' own sign, and leave the Fermi level within 0.5 eV of the gap.", "Doping only moves the Fermi level in the static crystal's bands, which is crude at 10²¹ per cm³. Phonon drag and polarons are left out, and whether the crystal can be so doped or so heated isn't calculated.", "The remaining notes are on the crystal's structure and ground state.", "r²SCAN binds monovalent Cu in oxides too weakly against divalent Cu and the metal, by about 0.1 eV for each Cu atom in our test against measurement. So it makes Cu₂O unstable against CuO and Cu, though the real one is stable.", "r²SCAN puts Cu's and Ag's filled d levels too high, so such a compound's gap is typically 0.8 to 1.5 eV too narrow, and can close."], "caution": "Some of these results are doubtful; see the notes after them.", "values": {"net_doping_per_cm3": [1e+18, 1e+19, 1e+20, 1e+21], "seebeck_coefficient_microvolt_per_K": {"300 K": [-395, -205, -64, null], "600 K": [-485, -289, -118, null], "900 K": [-538, -341, -158, null]}, "seebeck_coefficient_with_scattering_by_density_of_states_microvolt_per_K": {"300 K": [-346, -163, -42, null], "600 K": [-437, -244, -83, null], "900 K": [-489, -294, -118, null]}, "seebeck_coefficient_by_axis_microvolt_per_K": {"a": {"300 K": [-395, -205, -64, null], "600 K": [-485, -289, -118, null], "900 K": [-538, -342, -159, null]}, "c": {"300 K": [-395, -205, -64, null], "600 K": [-484, -289, -117, null], "900 K": [-537, -340, -158, null]}}, "conductivity_over_relaxation_time_1e18_per_ohm_m_s": {"300 K": [0.06, 0.6, 5.8, null], "600 K": [0.059, 0.59, 5.7, null], "900 K": [0.058, 0.58, 5.7, null]}, "conductivity_over_relaxation_time_by_axis_1e18_per_ohm_m_s": {"a": {"300 K": [0.064, 0.64, 6.2, null], "600 K": [0.063, 0.62, 6.1, null], "900 K": [0.061, 0.61, 6.0, null]}, "c": {"300 K": [0.053, 0.53, 5.1, null], "600 K": [0.052, 0.52, 5.0, null], "900 K": [0.051, 0.51, 5.0, null]}}, "undoped_seebeck_coefficient_microvolt_per_K": {"900 K": -577}, "undoped_seebeck_coefficient_with_scattering_by_density_of_states_microvolt_per_K": {"900 K": -911}, "undoped_seebeck_coefficient_by_axis_microvolt_per_K": {"a": {"900 K": -476}, "c": {"900 K": -878}}, "undoped_conductivity_over_relaxation_time_1e18_per_ohm_m_s": {"900 K": 0.00046}, "undoped_conductivity_over_relaxation_time_by_axis_1e18_per_ohm_m_s": {"a": {"900 K": 0.00052}, "c": {"900 K": 0.00035}}, "undoped_carriers_of_each_sign_per_cm3": {"900 K": 6600000000000000.0}, "fermi_level_above_the_conduction_band_bottom_eV": {"300 K": [-0.05, 0.02, 0.16, null], "600 K": [-0.16, -0.04, 0.15, null], "900 K": [-0.29, -0.11, 0.13, null]}, "conductivity_mass_in_electron_masses": {"300 K": [0.47, 0.47, 0.49, null], "600 K": [0.48, 0.48, 0.49, null], "900 K": [0.49, 0.49, 0.5, null]}, "seebeck_mass_in_electron_masses": {"300 K": [0.46, 0.46, 0.47, null], "600 K": [0.47, 0.47, 0.47, null], "900 K": [0.47, 0.47, 0.47, null]}, "highest_power_factor_over_relaxation_time_1e10_W_per_m_K2_s": {"300 K": 2.8, "600 K": 8.0, "900 K": 14}, "doping_at_that_power_factor_per_cm3": {"300 K": 3e+19, "600 K": 8e+19, "900 K": 1e+20}, "seebeck_coefficient_at_that_power_factor_microvolt_per_K": {"300 K": -128, "600 K": -132, "900 K": -135}, "gap_of_these_bands_eV": 1.68}, "structure": {"cell": {"a": 3.307, "c": 17.317}, "sites": [["Cu", "3a", 0, 0, 0], ["In", "3b", 0, 0, 0.5], ["O", "6c", 0, 0, 0.1056]], "relaxed_in": "r²SCAN", "starting_structure": "a measured one from the Crystallography Open Database"}, "ground_state": {"method": "r²SCAN", "program": "dft", "energy_above_hull_meV_per_atom": 21, "magnetic_order": "none"}, "notes_on_the_results": {"notes": ["The bands are r²SCAN's, corrected by a fit to HSE06's own levels at 68 k-points. Near the edges the fit misses a point that is left out of it by about 7 meV, on average.", "The bands have a gap of 1.68 eV, against a gap of 0.67 eV in r²SCAN with spin–orbit coupling.", "Within 0.3 eV of their bottom, the conduction bands have minima at Γ (one valley).", "The undoped values hang on the gap, and the coefficient above all on the assumption that electrons and holes have the same relaxation time. At 900 K they hold only for a perfect crystal, since a real one's defects can outnumber so few carriers. At 900 K the coefficient can be tens of μV/K off, since the sums count no state over 18 kT from the Fermi level. At 300 and 600 K the gap is too wide for the sums to give them.", "A null Seebeck coefficient at one doping is where the Fermi level would lie over 0.5 eV beyond the gap, which wasn't calculated."]}, "run_times": {"this_property": ["r²SCAN+SOC single point with band energies, 5 runs (4 atoms, 432 k-points): from 13 s (bands at 8 k-points) to 25 s (bands at 98 k-points) on 4 vCPUs (AMD EPYC), summing to 97 s.", "r²SCAN+SOC single point with band energies (4 atoms, 432 k-points, bands at 249 k-points): 17 s on 16 vCPUs (AMD EPYC).", "Gaussian-process model of a hybrid's correction to the bands, 3 runs: 1 s each on 4 vCPUs (Intel Xeon), summing to 3 s.", "HSE06+SOC single point with band energies, 2 runs (4 atoms, 196 k-points, light settings): 3.9 min (bands at 18 k-points) and 4.8 min (bands at 22 k-points) on 16 vCPUs (AMD EPYC).", "BoltzTraP2, band interpolation and Boltzmann transport (4 atoms, 3 bands, 370 irreducible k-points): 8 s on 4 vCPUs (Intel Xeon).", "BoltzTraP2, band interpolation and search for valleys (4 atoms, 3 bands, 370 irreducible k-points): 6 s on 4 vCPUs (Intel Xeon).", "Together these used 2.5 vCPU-hours."]}}